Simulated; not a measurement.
{"formula": "CaRh2Zn4", "space_group": "P4_2/mnm", "property": "Bader charges", "method": {"name": "r²SCAN, with Bader's analysis of the density", "program": "our DFT code", "known_error": "In our tests on over 100 crystals, our DFT code's and VASP's mean charges of an element differed by 0.01 e in the median, and by about 0.3 e at most, in perchlorates, where our DFT code's match a calculation with all the electrons."}, "notes": ["A Bader charge is not an oxidation state: in a salt it's usually smaller, and in an alloy it also counts how the atoms share the space.", "Our own script averages the atoms' charges, and gives any maximum of the density on a bond between two like atoms of a non-metal or metalloid to those atoms.", "Electrons between the atoms, as in an electride, count as an atom's unless the density has a maximum there."], "structure": {"cell": {"a": 7.514, "c": 4.08}, "sites": [["Ca", "2a", 0, 0, 0], ["Rh", "4f", 0.2751, 0.2751, 0], ["Zn", "8i", 0.1502, 0.592, 0]], "relaxed_in": "r²SCAN", "starting_structure": "a calculated one from the Alexandria database"}, "values": {"mean_charges_e": {"Ca": 1.4, "Rh": -1.0, "Zn": 0.15}, "mean_basin_volumes_Å3": {"Ca": 13.4, "Rh": 22.4, "Zn": 14.2}}, "ground_state": {"method": "r²SCAN", "program": "our DFT code", "energy_above_hull_meV_per_atom": 89, "magnetic_order": "none"}, "run_times": {"this_property": ["Our DFT code, r²SCAN single point with Bader charges (14 atoms, 384 k-points): 71 s on 4 vCPUs (Intel Xeon)."]}}